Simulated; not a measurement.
{"formula": "Ce3Ni13B2", "space_group": "P6/mmm", "property": "magnetic ground state among collinear orders", "method": {"name": "r²SCAN", "program": "dft", "known_error": "On compounds of Ce, Yb and the actinides in our tests, it told rightly whether a magnet has a net moment or is an antiferromagnet in 29 of 41, and gave moments to 30 of 43 that have no magnetic order. Its competing phases and elements may have used any of our builds. Put on one zero, their energies agreed within 0.13 meV per atom in nine of ten, but about one magnetic run in fifty ended in another state."}, "notes": ["The moments are spins alone, and a site's is that within a sphere whose radius is about 0.4 of its atom's shortest bond.", "A label such as Ce1 counts that element's sites, in the structure's order.", "The polarisation is averaged over about 0.1 eV.", "Moments that are too large can reverse the polarisation's sign, as they do in iron.", "r²SCAN leaves the 4f electron of trivalent Ce at the Fermi level, which can make an insulator a metal. A partly filled 4f shell has several states in r²SCAN, and a calculation can end in one that is up to 0.1 eV per atom above the lowest.", "In our tests r²SCAN made most magnetic metals' net moments too large, a few by over half. A weak moment can be several times too large, and even a large one may not be real.", "The moment on Ce is the spin alone, without the orbital moment, which opposes the spin and is usually larger."], "caution": "Some of these results are doubtful; see the notes after them.", "structure": {"cell": {"a": 4.916, "c": 10.931}, "sites": [["Ce", "1a", 0, 0, 0], ["Ce", "2e", 0, 0, 0.3322], ["Ni", "3g", 0.5, 0, 0.5], ["Ni", "4h", "1/3", "2/3", 0.3183], ["Ni", "6i", 0.5, 0, 0.1333], ["B", "2c", "1/3", "2/3", 0]], "relaxed_in": "r²SCAN", "starting_structure": "a calculated one from the Materials Project"}, "values": {"magnetic_order": "ferrimagnetic", "kind_of_order_is_decided_in_this_method": false, "net_moment_μB_per_formula_unit": 0.24, "magnetisation_T": 0.012, "site_moments_μB": {"Ce1": 0.32, "Ce2": 0.26, "Ni1": -0.17, "Ni2": -0.1}, "spin_polarisation_at_fermi_level_percent": 32, "list_of_orders": [{"order": "spins opposed in all of the Ni2–Ni2 pairs at 6.96 Å and all of the Ce2–Ni1 pairs at 3.07 Å", "energy_meV_per_magnetic_atom": -0.1}, {"order": "parallel spins", "energy_meV_per_magnetic_atom": 0}, {"order": "no moments", "energy_meV_per_magnetic_atom": 0.4}]}, "ground_state": {"method": "r²SCAN", "program": "dft", "energy_above_hull_meV_per_atom": 10}, "notes_on_the_results": {"notes": ["Another order lies about as low in the rougher runs, and the net moment is small, so the kind of order isn't decided.", "By their coarse meshes of k-points, the list's energies can be several meV off.", "Spins are parallel out to 2.46 Å, and opposed in all of the Ce2–Ni1 pairs at 3.07 Å and in none of the Ce1–Ce2 pairs at 3.63 Å. DFT often gives a metal weak moments that the real one lacks, so this one's may not be real.", "No state is clearly lower than this one, of those found from eight collinear starts. The list's distances and energies, per magnetic atom, are from rougher runs with fewer k-points, on the structure relaxed from parallel spins. The order that ends lowest has all of Ce2–Ni1 at 3.07 Å opposed. With the two compared states relaxed and with the full k-points, the lowest of them lies 0.1 meV per magnetic atom below this state, which is too little to count. The atoms that count as magnetic here are all of the Ce and 23% of the Ni."]}}